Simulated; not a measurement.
{"formula": "Ag2Zn5Ga5", "space_group": "C2/m", "property": "Bader charges", "method": {"name": "r²SCAN, with Bader's analysis of the density", "program": "our DFT code", "known_error": "In our tests on over 100 crystals, our DFT code's and VASP's mean charges of an element differed by 0.01 e in the median, and by about 0.3 e at most, in perchlorates, where our DFT code's match a calculation with all the electrons."}, "notes": ["Sites are numbered by element in the order of the structure's list, and are given only where an element's atoms differ by 0.05 e or more.", "A Bader charge is not an oxidation state: in a salt it's usually smaller, and in an alloy it also counts how the atoms share the space.", "Our own script averages the atoms' charges, and gives any maximum of the density on a bond between two like atoms of a non-metal or metalloid to those atoms.", "Electrons between the atoms, as in an electride, count as an atom's unless the density has a maximum there."], "structure": {"cell": {"a": 12.124, "b": 4.514, "c": 7.625, "beta": 105.82}, "sites": [["Ag", "4i", 0.1397, 0, 0.7872], ["Zn", "2a", 0, 0, 0], ["Zn", "4i", 0.0813, 0, 0.4018], ["Zn", "4i", 0.2209, 0, 0.1888], ["Ga", "2d", 0, 0.5, 0.5], ["Ga", "4i", 0.3036, 0, 0.6153], ["Ga", "4i", 0.3865, 0, 0.0181]], "relaxed_in": "r²SCAN", "starting_structure": "a calculated one from the Alexandria database"}, "values": {"mean_charges_e": {"Ag": -0.32, "Zn": 0.1, "Ga": 0.03}, "charges_of_unlike_sites_e": {"Zn1": 0.09, "Zn2": 0.07, "Zn3": 0.13}, "mean_basin_volumes_Å3": {"Ag": 19.1, "Zn": 14.8, "Ga": 17.7}}, "ground_state": {"method": "r²SCAN", "program": "our DFT code", "energy_above_hull_meV_per_atom": 105, "magnetic_order": "none"}, "run_times": {"this_property": ["Our DFT code, r²SCAN single point with Bader charges (12 atoms, 480 k-points): 21 s on 16 vCPUs (AMD EPYC)."]}}